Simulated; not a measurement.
{"material": "amorphous SiO₂/largely crystalline HfO₂ with an oxide layer of 75% Ac and 25% Pb", "family": "dipole layers between amorphous silica and largely crystalline hafnia", "design": {"dopant": "Pb", "codopant": "Ac", "share": 75}, "added_cations_1e14_per_cm2": {"Ac": 5.44, "Pb": 1.81}, "method": "Learned potentials made this structure. NEP89 quenched the two films, and PET-MAD relaxed them, and then, with every mass set to 25 u, melted the middle of the stack at 5000 K, held it at 3200 K for 4.5 ps, cooled it to 1400 K in 9 ps and then to 100 K, and relaxed it. r²SCAN at 500 eV (PAW, Γ point, dipole correction) then relaxed it for up to 12 steps, towards 0.12 eV/Å. Atoms tagged 0 stayed where the potentials put them, and those tagged 2 moved as one body. The undoped stacks' and crystalline oxides' values were calculated beforehand in the DFT code, with the same PAW files. A threshold shift is the vacuum step of a blank, which is the same stack with a layer of HfO₂, less this stack's.", "check_against_measurements": "This method missed its check: for six elements, differences between mean shifts were 0.32 V off, where 0.25 was allowed and predicting no change gives 0.44. That supports a large change's direction, and not its size. The other quantities are unchecked. No measured shift was compared for Ac. No measured shift was compared for Pb.", "limits": "There is no silicon channel, gate metal or fixed charge, and the layer was put at the interface by hand. The potentials have no explicit long-range electrostatics. PET-MAD's energies favour large dipoles more than r²SCAN's do, so it probably exaggerates differences between layers. The slab's free faces can set its gap. The melt's height is fixed by an assumed volume for each oxide, which the added thickness mostly repeats.", "note": "This is one small glass. Its step scatters from glass to glass by 0.6 to 1.2 V, depending on the layer, so only the mean of many is a prediction. A state's shares are as the DFT code divides it among the atoms, and another division would give other shares.", "zero_of_the_shifts": "The blank only adds HfO₂ to HfO₂, which should shift nothing, yet its vacuum step lies 0.26 ± 0.05 V from that of the stack with no layer, for an unknown cause. So the zero of these shifts is unsure by about that much, and those from the blank were mostly more negative than the measured ones.", "threshold_shift_of_all_cells_V": {"mean": -0.815, "standard_error": 0.072, "cells": 127, "mean_from_the_stack_with_no_layer": -0.549}, "r2SCAN": {"vacuum_step_hafnia_less_silica_eV": -0.911, "slab_gap_eV": 3.852, "highest_filled_state_shares": {"Si": 0.02, "O": 0.64, "Hf": 0.0, "Ac": 0.08, "Pb": 0.26}, "lowest_empty_state_shares": {"Si": 0.0, "O": 0.42, "Hf": 0.37, "Ac": 0.01, "Pb": 0.2}, "threshold_shift_V": -1.491, "largest_force_left_eV_per_angstrom": 0.112, "dopants": {"Ac": {"effective_coordination_number": 4.78, "oxygen_bond_angstrom": 2.464, "share_of_its_oxygens_on_Si": 0.67, "share_of_its_oxygens_on_Hf": 0.46}, "Pb": {"effective_coordination_number": 3.22, "oxygen_bond_angstrom": 2.294, "share_of_its_oxygens_on_Si": 0.29, "share_of_its_oxygens_on_Hf": 0.57}}, "Si_O_Si_bridges": 39, "oxygens_on_one_Si": 18, "O_O_bonds": 0}, "structure_from_the_learned_potentials": {"cell_angstrom": [10.5, 10.5, 30.0], "elements": "Si O O O O O Si Si Si O O Si O O O O Si O Si O O Si Si O O O Si O O Si O O Si Si O Si O Si O O Si Si Si O O O O O Si O O O O O O O O O Si O O O Si O Si O Si O O O Si O Hf Hf Hf O O O O O O O O O O O O Hf Hf Hf O O Hf Hf Hf O Hf Hf O Hf Hf O O O O O Hf O O O Hf Hf O Hf O O O Hf O Hf O O O O O O O O Hf O O O O O O Hf Hf Hf O Hf O O O O O Ac O O O O Ac Pb Ac Ac Ac Ac O O O O O Pb O", "tags": "1110001011101001010110000001010001111000110010010101001010110110100101012222112221122111111211222121212111221111211122122111122222122121222111221111111111111111111", "positions_angstrom": [[7.648, 6.435, 12.546], [9.132, 5.17, 9.805], [4.464, 0.438, 9.794], [1.648, 9.165, 5.626], [3.771, 7.743, 5.248], [7.476, 1.032, 5.889], [0.882, 4.954, 15.436], [8.667, 5.42, 8.303], [3.599, 9.822, 15.788], [0.821, 3.516, 14.685], [5.99, 6.075, 12.634], [5.131, 8.196, 6.036], [6.226, 2.701, 16.543], [7.151, 5.95, 8.183], [3.136, 3.356, 7.192], [7.756, 2.202, 12.648], [9.757, 3.975, 6.28], [8.387, 4.981, 12.633], [4.71, 3.02, 7.164], [5.869, 3.664, 11.672], [1.999, 4.278, 9.392], [0.182, 9.459, 6.242], [2.316, 7.725, 5.945], [6.136, 0.165, 7.912], [9.752, 8.157, 5.905], [8.655, 4.036, 7.469], [6.038, 0.501, 6.352], [3.306, 2.506, 10.991], [9.465, 2.635, 5.475], [2.559, 3.965, 10.88], [4.958, 1.707, 6.226], [1.26, 6.576, 5.526], [10.224, 6.617, 6.09], [3.879, 0.96, 11.188], [2.44, 5.518, 15.332], [4.982, 4.837, 12.326], [10.382, 8.601, 14.047], [5.891, 5.716, 7.194], [1.317, 1.88, 8.493], [0.708, 3.971, 6.997], [5.692, 1.237, 9.091], [3.879, 4.738, 15.33], [0.189, 0.71, 8.652], [9.818, 6.382, 7.662], [6.817, 1.607, 10.23], [0.458, 9.828, 7.818], [9.933, 0.17, 5.527], [5.16, 1.231, 12.222], [9.016, 1.282, 6.243], [1.31, 3.784, 11.873], [6.062, 6.858, 6.02], [10.314, 0.309, 10.134], [9.345, 1.273, 7.864], [4.539, 5.926, 8.085], [2.798, 0.139, 11.983], [2.402, 7.455, 7.555], [0.77, 0.694, 14.314], [9.585, 5.311, 5.352], [0.859, 9.659, 14.802], [3.665, 5.074, 11.384], [4.741, 8.423, 7.606], [2.429, 9.214, 14.821], [9.494, 7.41, 14.749], [5.104, 2.772, 8.708], [6.444, 2.133, 11.761], [5.697, 9.625, 5.529], [1.774, 3.389, 8.062], [3.603, 7.665, 9.879], [5.662, 4.224, 6.594], [4.769, 8.797, 15.893], [3.788, 7.325, 8.362], [8.061, 7.46, 11.427], [4.373, 4.452, 24.312], [7.873, 9.704, 24.33], [6.123, 1.787, 23.215], [7.873, 0.672, 22.937], [5.821, 4.096, 19.904], [5.2, 5.449, 15.825], [6.124, 8.41, 24.699], [4.374, 3.199, 22.727], [7.877, 8.454, 22.744], [6.007, 0.426, 17.744], [8.056, 5.432, 19.905], [6.121, 5.599, 24.744], [6.12, 0.353, 24.751], [8.348, 7.767, 18.649], [3.954, 9.888, 20.076], [4.193, 3.284, 20.607], [4.506, 7.935, 20.448], [7.833, 7.399, 20.534], [5.816, 1.89, 21.163], [4.373, 0.671, 22.93], [10.029, 8.78, 17.842], [9.266, 5.34, 18.188], [4.372, 9.706, 24.327], [0.872, 0.673, 22.93], [0.873, 4.453, 24.317], [7.602, 3.435, 20.385], [4.375, 8.451, 22.743], [4.551, 1.782, 16.926], [7.871, 4.452, 24.315], [4.136, 1.93, 18.946], [2.623, 0.356, 24.748], [8.558, 3.343, 18.475], [2.695, 7.18, 20.989], [9.111, 7.915, 16.219], [2.624, 7.042, 23.224], [9.619, 3.16, 24.69], [9.784, 7.158, 21.11], [6.034, 6.821, 21.171], [0.98, 6.372, 20.328], [0.953, 3.05, 20.572], [9.626, 8.412, 24.7], [5.743, 0.391, 19.781], [0.529, 9.744, 16.384], [4.829, 7.371, 18.666], [7.874, 5.927, 22.932], [9.622, 1.79, 23.219], [0.89, 9.649, 19.218], [9.624, 7.043, 23.225], [2.625, 5.6, 24.745], [6.58, 9.189, 20.279], [0.357, 6.923, 18.52], [0.033, 4.662, 19.869], [2.532, 4.44, 20.492], [2.624, 3.16, 24.682], [0.868, 3.2, 22.733], [9.624, 0.355, 24.752], [2.623, 1.789, 23.213], [7.872, 3.2, 22.73], [2.59, 1.761, 21.035], [9.623, 5.6, 24.745], [0.874, 5.925, 22.931], [7.972, 5.441, 16.723], [0.873, 8.45, 22.743], [7.717, 1.634, 17.567], [0.873, 9.707, 24.326], [6.124, 7.042, 23.223], [6.122, 3.158, 24.684], [2.411, 0.391, 19.248], [9.649, 2.134, 21.067], [1.174, 1.985, 18.872], [4.374, 5.925, 22.926], [2.623, 8.412, 24.697], [4.307, 4.271, 13.741], [0.359, 1.885, 16.577], [1.004, 7.729, 11.354], [0.293, 4.589, 16.916], [3.086, 0.048, 17.27], [7.55, 1.436, 19.619], [7.5, 4.013, 14.941], [3.039, 8.027, 11.928], [9.483, 3.399, 11.281], [9.894, 8.254, 10.134], [6.294, 7.383, 16.889], [2.542, 2.117, 13.595], [10.395, 6.052, 14.747], [9.083, 0.134, 17.92], [3.494, 3.285, 16.008], [8.708, 2.189, 15.898], [4.063, 0.785, 15.168], [9.208, 0.016, 20.452], [8.04, 7.078, 14.047]]}, "structure_after_r2SCAN": {"cell_angstrom": [10.5, 10.5, 30.0], "elements": "Si O O O O O Si Si Si O O Si O O O O Si O Si O O Si Si O O O Si O O Si O O Si Si O Si O Si O O Si Si Si O O O O O Si O O O O O O O O O Si O O O Si O Si O Si O O O Si O Hf Hf Hf O O O O O O O O O O O O Hf Hf Hf O O Hf Hf Hf O Hf Hf O Hf Hf O O O O O Hf O O O Hf Hf O Hf O O O Hf O Hf O O O O O O O O Hf O O O O O O Hf Hf Hf O Hf O O O O O Ac O O O O Ac Pb Ac Ac Ac Ac O O O O O Pb O", "tags": "1110001011101001010110000001010001111000110010010101001010110110100101012222112221122111111211222121212111221111211122122111122222122121222111221111111111111111111", "positions_angstrom": [[7.359, 6.198, 12.724], [9.082, 5.208, 9.825], [4.351, 0.412, 9.7], [1.648, 9.165, 5.626], [3.771, 7.743, 5.248], [7.476, 1.032, 5.889], [0.6, 4.551, 15.51], [8.667, 5.42, 8.303], [3.218, 9.421, 16.006], [0.549, 3.118, 14.763], [5.705, 5.813, 12.82], [5.131, 8.196, 6.036], [5.854, 2.387, 16.776], [7.151, 5.95, 8.183], [3.136, 3.356, 7.192], [7.543, 1.972, 12.76], [9.757, 3.975, 6.28], [8.093, 4.752, 12.705], [4.71, 3.02, 7.164], [5.634, 3.435, 11.798], [1.937, 4.207, 9.443], [0.182, 9.459, 6.242], [2.316, 7.725, 5.945], [6.136, 0.165, 7.912], [9.752, 8.157, 5.905], [8.655, 4.036, 7.469], [6.038, 0.501, 6.352], [3.135, 2.324, 11.04], [9.465, 2.635, 5.475], [2.364, 3.772, 10.95], [4.958, 1.707, 6.226], [1.26, 6.576, 5.526], [10.224, 6.617, 6.09], [3.724, 0.783, 11.128], [2.139, 5.148, 15.437], [4.715, 4.581, 12.461], [10.022, 8.204, 14.24], [5.891, 5.716, 7.194], [1.317, 1.88, 8.493], [0.708, 3.971, 6.997], [5.624, 1.21, 9.094], [3.563, 4.343, 15.421], [0.189, 0.71, 8.652], [9.818, 6.382, 7.662], [6.707, 1.507, 10.292], [0.458, 9.828, 7.818], [9.933, 0.17, 5.527], [4.981, 0.965, 12.21], [9.016, 1.282, 6.243], [1.095, 3.52, 11.894], [6.062, 6.858, 6.02], [10.261, 0.374, 10.141], [9.345, 1.273, 7.864], [4.539, 5.926, 8.085], [2.645, -0.121, 11.836], [2.402, 7.455, 7.555], [0.486, 0.272, 14.421], [9.585, 5.311, 5.352], [0.5, 9.267, 14.992], [3.441, 4.89, 11.497], [4.741, 8.423, 7.606], [2.052, 8.773, 15.059], [9.203, 6.97, 14.943], [5.104, 2.772, 8.708], [6.256, 1.919, 11.845], [5.697, 9.625, 5.529], [1.774, 3.389, 8.062], [3.61, 7.646, 9.886], [5.662, 4.224, 6.594], [4.369, 8.387, 16.212], [3.788, 7.325, 8.362], [7.781, 7.299, 11.679], [3.923, 3.895, 24.555], [7.424, 9.148, 24.573], [5.673, 1.231, 23.458], [7.423, 0.116, 23.181], [5.595, 3.551, 20.449], [4.881, 5.04, 15.942], [5.675, 7.853, 24.942], [3.924, 2.642, 22.97], [7.427, 7.897, 22.988], [5.652, 0.05, 17.86], [7.658, 5.112, 19.923], [5.671, 5.042, 24.988], [5.67, -0.203, 24.994], [7.923, 7.62, 18.884], [3.543, 9.395, 20.179], [3.874, 2.734, 20.862], [4.061, 7.466, 20.68], [7.386, 7.006, 20.711], [5.19, 1.168, 21.418], [3.923, 0.115, 23.173], [9.644, 8.408, 18.052], [8.984, 4.888, 18.269], [3.923, 9.149, 24.57], [0.423, 0.116, 23.174], [0.423, 3.897, 24.561], [7.495, 3.12, 20.582], [3.926, 7.895, 22.987], [4.198, 1.396, 17.073], [7.422, 3.895, 24.559], [3.756, 1.522, 19.11], [2.173, -0.201, 24.991], [8.33, 2.932, 18.652], [2.262, 6.665, 21.233], [8.937, 7.333, 16.478], [2.175, 6.485, 23.468], [9.17, 2.603, 24.934], [9.293, 6.693, 21.371], [5.621, 6.389, 21.415], [0.492, 5.953, 20.604], [0.602, 2.583, 20.797], [9.176, 7.856, 24.944], [5.32, -0.072, 19.899], [0.069, 9.418, 16.545], [4.442, 6.82, 18.95], [7.424, 5.371, 23.175], [9.172, 1.234, 23.462], [0.513, 9.205, 19.421], [9.175, 6.486, 23.469], [2.175, 5.044, 24.988], [6.15, 8.773, 20.522], [-0.089, 6.494, 18.801], [-0.422, 4.214, 20.202], [2.176, 3.872, 20.744], [2.174, 2.604, 24.926], [0.419, 2.643, 22.976], [9.174, -0.202, 24.995], [2.173, 1.232, 23.457], [7.423, 2.643, 22.973], [2.154, 1.208, 21.264], [9.173, 5.044, 24.988], [0.425, 5.368, 23.174], [7.661, 4.999, 16.871], [0.424, 7.894, 22.987], [7.34, 1.303, 17.74], [0.423, 9.15, 24.569], [5.674, 6.486, 23.467], [5.672, 2.601, 24.928], [2.01, -0.032, 19.438], [9.211, 1.728, 21.289], [0.771, 1.565, 19.072], [3.925, 5.368, 23.17], [2.173, 7.856, 24.941], [4.002, 3.92, 13.822], [0.042, 1.526, 16.705], [0.878, 7.574, 11.389], [0.037, 4.221, 17.017], [2.645, -0.293, 17.429], [7.059, 1.161, 19.824], [7.127, 3.63, 15.004], [2.917, 7.87, 11.928], [9.254, 3.286, 11.257], [9.628, 8.22, 10.412], [5.925, 6.925, 17.134], [2.236, 1.688, 13.63], [10.094, 5.617, 14.805], [8.695, -0.217, 18.166], [3.175, 2.879, 16.067], [8.333, 1.813, 16.079], [3.73, 0.35, 15.334], [8.716, -0.36, 20.556], [7.725, 6.718, 14.282]]}, "run_times": ["melt and quench of 2 cells with the learned potential PET-MAD, 64 runs (163 atoms): 2,033 to 6,212 s each on 4 vCPUs (AMD EPYC, Intel Xeon).", "r²SCAN relaxation, 128 runs (163 atoms): 341 to 1,994 s each on 16 vCPUs (AMD EPYC, Intel Xeon).", "HSE06 single point, 4 runs (163 atoms): 802 to 1,280 s each on 16 vCPUs (AMD EPYC, Intel Xeon)."]}